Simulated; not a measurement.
{"film": "amorphous In–Ga–Zn oxide (In:Ga:Zn = 3:2:1)", "defect": "one added H", "method": "Plane-wave PAW DFT in VASP 6.6.1, with the potentials In_d, Ga_d_GW, Zn, O and H, at 450 eV, in a periodic amorphous cell of about 72 metal atoms, made self-consistent at the one k-point (¼, ¼, ¼). Each run begins with a rough one in PBEsol, which in a charged cell gives a BRMIX warning, as it starts from neutral atoms. Every run is a single point at a structure that r²SCAN relaxed in our DFT code, in a cell that a learned potential had quenched. A defect's structure is a minimum from a search about one site. It needn't be the lowest there, nor its charge the stable one. The cell has one defect for about 100 O, and a uniform background cancels any charge. Its O are matched to the perfect film's by the least movement, which also names any vacant site, and a distance from the defect is from the nearest of that site and its H. r²SCAN and LAK are meta-GGAs, and HSE06 is a screened hybrid. A quadrupole coupling, as NMR sees it, is C_Q = eQV_zz/h, where V_zz is the largest principal value in size of the electric field gradient at the nucleus, with the atoms at rest and no spin. η is that tensor's asymmetry, from 0 to 1, and near 1 the sign of C_Q means little. Q is 2.85783 for ²H, −25.58 for ¹⁷O, 772 for ¹¹⁵In, 107 for ⁷¹Ga and 122 for ⁶⁷Zn, in mb (Pyykkö, Mol. Phys. 116, 1328, 2018), the last good to 8%. The cores are frozen, so their polarisation is left out. The atoms described are any H, any hydroxyl's O, the nearest metal to any H on metal and, where electrons are trapped, the nearby metal or pair of metals whose spheres gain most s electrons in r²SCAN. Beside an H, those must also match the metals that hold the electrons in our DFT code. If that leaves no O or no metal, the most changed one is added, which is that within 4 Å whose 1s level the defect moves most, up or down. In, Ga and Zn count as bonded to O within 2.65, 2.35 and 2.5 Å, and to H within 2.45, 2.2 and 2.25, and H to O within 1.3.", "film's_making": "The film is modelled by 8 cubic, periodic and stoichiometric cells of 174 atoms, with no surface and no hydrogen of their own. A learned potential cooled each from a melt, at 10 K/ps from 1,900 to 700 K, at no pressure. r²SCAN relaxed the cells to zero pressure, though a cube keeps a shear stress of about 1 GPa, and aged them: it put a vacancy (neutral, and +2) or a proton at each O, or a hydride beside each metal atom, relaxed, undid that and relaxed again, and kept any form that was over 0.04 eV lower with no O–O or metal–metal bond. A wider search can still find lower ones. A sputtered or ALD film isn't made so, and its structure may differ.", "known_errors": "Against PySCF's r²SCAN with all electrons in 11 small molecules, the gradients at In, Ga and Zn were on average 10 to 12% too small with the usual potentials, and 2 to 4% with semicore ones, which free the next s and p shells. With either they were about 4% too small at O, and 3% too large at H. In four cells of amorphous InGaZnO₄, semicore potentials raised In's by 10%, Ga's by 9% and Zn's by 4%. No value here is corrected for that. In five defects' cells with the usual potentials, a cutoff of 600 eV or four k-points moved an element's in r²SCAN by under 1% on average. No larger cell was tried, and no second code has repeated a film.", "lab_check": "Against seven measured couplings of Zn, Ga and O in crystalline oxides and hydroxides, r²SCAN's median miss was 20%, which misses our bar of 15%, LAK's 20% and HSE06's 18%. r²SCAN's were 20 to 26% too small at three Ga, 43% at the one Zn, and up to 17% too large at three O. With semicore potentials, which we tried afterwards, its median miss was 18%. We found none at In or H, or in a film.", "series": "Quadrupole couplings: added H atoms in amorphous In–Ga–Zn oxide (In:Ga:Zn = 3:2:1)", "cell": {"name": "cell 1, site 154", "atoms_with_no_defect": "In36 Ga24 Zn12 O102", "side_Å": 13.07, "film's_density_g/cm³": 6.15}, "charge": "−1", "hydrogen_is": "H on metal", "atoms_within_4_Å_of_the_defect_or_described_below,_by_their_numbers_in_this_cell,_xyz_in_Å": "H 174: 0.00 0.00 0.00; Zn 71: 0.80 0.34 -1.59; In 31: -0.97 -0.79 1.41; O 123: -1.14 1.37 -1.57; O 131: 1.02 -1.44 1.80; O 90: 1.91 -1.41 -1.36; O 121: -2.51 -1.15 -0.09; Ga 58: -2.59 0.27 -1.21; Zn 66: -0.48 3.04 -0.41; In 16: 1.18 -2.90 0.30; O 142: -2.02 0.80 2.28; O 95: 1.94 1.95 -1.75; O 161: 0.96 3.08 0.87; Ga 55: 2.57 -0.46 2.22; O 137: 3.43 -0.18 0.65; O 87: -0.60 -3.53 -0.45; O 144: 0.57 -0.20 -3.56; O 78: 1.92 1.00 3.19; O 167: -1.74 -2.23 2.76", "about_this_form": ["A wider search in r²SCAN has since found a lower form at this site and charge.", "This form came from a search for H on metal, which usually isn't the lowest at this charge: in r²SCAN a hydroxyl beside a metal–metal bond is often lower."], "nuclei": [{"nucleus": "²H of atom 174", "is": "an H on metal", "neighbours_(and_how_many_O_each_metal_has)": "Zn at 1.81 Å (4 O), In at 1.89 Å (4 O); nearest O at 2.38 and 2.52 Å", "C_Q_MHz": {"r²SCAN": 0.062, "LAK": 0.064, "HSE06": 0.065}, "η": {"r²SCAN": 0.02, "LAK": 0.03, "HSE06": 0.01}}, {"nucleus": "¹⁷O of atom 131", "is": "the most changed O within 4 Å", "neighbours_(and_how_many_O_each_metal_has)": "Ga at 1.89 Å (4 O), In at 2.10 Å (5 O), In at 2.13 Å (4 O)", "from_the_defect_Å": 2.52, "in_the_perfect_film": "Ga at 1.91 Å (4 O), In at 2.08 Å (5 O), In at 2.11 Å (5 O)", "moved_from_there_Å": 0.54, "in_the_perfect_film_in_r²SCAN": {"C_Q_MHz": 6.03, "η": 0.41}, "C_Q_MHz": {"r²SCAN": 5.9, "LAK": 5.6, "HSE06": 6.1}, "η": {"r²SCAN": 0.28, "LAK": 0.28, "HSE06": 0.28}}, {"nucleus": "⁶⁷Zn of atom 71", "is": "the nearest metal to an H on metal", "neighbours": "O at 1.98, 2.06, 2.09 and 2.19 Å; H at 1.81 Å; nearest metal In at 3.15 Å", "from_the_defect_Å": 1.81, "in_the_perfect_film": "O at 1.94, 2.02, 2.02 and 2.03 Å; nearest metal In at 3.08 Å", "moved_from_there_Å": 0.22, "in_the_perfect_film_in_r²SCAN": {"C_Q_MHz": 17.6, "η": 0.54}, "C_Q_MHz": {"r²SCAN": -6.0, "LAK": 6.2, "HSE06": 6.3}, "η": {"r²SCAN": 0.93, "LAK": 0.97, "HSE06": 0.99}}], "other_atoms_within_4_Å": {"columns": "the atom (and its neighbours), its distance from the defect in Å, C_Q in MHz in the perfect film in r²SCAN, the same here in r²SCAN, LAK and HSE06, and η here in r²SCAN", "rows": ["In 31 (4 O and 1 H, was 5 O) 1.89 189 252 250 264 0.61", "O 123 (InGaZn2) 2.38 -2.58 -2.99 -2.96 -3.06 0.49", "O 90 (In3Zn) 2.73 3.34 3.52 3.32 3.68 0.12", "O 121 (In2Ga) 2.77 5.67 5.03 4.67 5.25 0.34", "Ga 58 (4 O) 2.87 26.3 28.2 28.6 29.4 0.87", "Zn 66 (4 O) 3.11 16.9 17.9 18.3 18.3 0.55", "In 16 (5 O) 3.15 179 207 204 217 0.13", "O 142 (In2Ga) 3.15 5.25 5.97 5.53 6.24 0.18", "O 95 (InGaZn) 3.26 5.62 5.39 5.09 5.61 0.71", "O 161 (In2Zn) 3.34 4.87 5.07 4.58 5.36 0.07", "Ga 55 (4 O) 3.42 -22.6 -21.1 -21.1 -21.9 0.72", "O 137 (InGa2) 3.50 -4.00 -3.64 -3.50 -3.74 0.78", "O 87 (In3) 3.61 4.94 5.55 5.15 5.84 0.79", "O 144 (InGaZn2) 3.61 -2.20 -2.10 -2.04 -2.15 0.09", "O 78 (In3Ga) 3.86 3.21 2.88 2.69 3.03 0.08", "O 167 (In2Ga) 3.95 4.85 5.86 5.45 6.13 0.11"]}, "run_times": ["r²SCAN ground state, with core levels and field gradients, in VASP, 2 runs (174 to 175 atoms): 586 to 734 s each on 16 vCPUs (AMD EPYC).", "LAK ground state, with core levels and field gradients, in VASP (175 atoms): 1,008 s on 16 vCPUs (AMD EPYC).", "HSE06 ground state, with core levels and field gradients, in VASP (175 atoms): 3,090 s on 16 vCPUs (Intel Xeon)."]}